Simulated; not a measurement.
{"formula": "CoPd2Ag", "space_group": "R-3m", "property": "Bader charges", "method": {"name": "r²SCAN, with Bader's analysis of the density", "program": "our DFT code", "known_error": "In our tests on over 100 crystals, our DFT code's and VASP's mean charges of an element differed by 0.01 e in the median, and by about 0.3 e at most, in perchlorates, where our DFT code's match a calculation with all the electrons."}, "notes": ["A Bader charge is not an oxidation state: in a salt it's usually smaller, and in an alloy it also counts how the atoms share the space.", "Our own script averages the atoms' charges, and gives any maximum of the density on a bond between two like atoms of a non-metal or metalloid to those atoms.", "Electrons between the atoms, as in an electride, count as an atom's unless the density has a maximum there.", "The remaining notes are on the crystal's structure and ground state.", "r²SCAN puts the magnetic metals Cr, Fe and Co too low in energy beside many of their compounds, so one that has been made can seem unstable, most of all where that element is among its competing phases.", "r²SCAN can give a metal moments that are too large, or that the real one lacks, and can choose the wrong order."], "values": {"mean_charges_e": {"Co": 0.42, "Pd": -0.25, "Ag": 0.07}, "mean_basin_volumes_Å3": {"Co": 11.5, "Pd": 15.8, "Ag": 15.5}}, "structure": {"cell": {"a": 2.756, "c": 26.736}, "sites": [["Co", "3a", 0, 0, 0], ["Pd", "6c", 0, 0, 0.2562], ["Ag", "3b", 0, 0, 0.5]], "relaxed_in": "r²SCAN", "starting_structure": "a calculated one from the Alexandria database"}, "ground_state": {"method": "r²SCAN", "program": "our DFT code", "energy_above_hull_meV_per_atom": 78, "magnetic_order": "ferromagnetic"}, "run_times": {"this_property": ["Our DFT code, r²SCAN single point with Bader charges (4 atoms, 6,272 k-points, spin-polarised): 1.9 min on 16 vCPUs (Intel Xeon)."]}}